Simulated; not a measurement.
{"formula": "Ni6ZnB2", "space_group": "Immm", "property": "electric field gradients and quadrupole couplings", "method": {"name": "r²SCAN", "program": "our DFT code", "known_error": "In our tests on 74 crystals, 83 quadrupole couplings of various elements lay typically 10% from the measured ones, and within 25% four times in five, though small ones can be far off."}, "notes": ["The gradients are for atoms at rest. Vzz is the tensor's principal value of largest size. A coupling is the size of eQVzz/h, for the isotope's tabulated quadrupole moment Q (Stone, IAEA, INDC(NDS)-0833, 2021). A site's number counts its element's sites in the structure's order."], "caution": "Some of these results are doubtful; see the notes after them.", "structure": {"cell": {"a": 6.635, "b": 6.911, "c": 7.483}, "sites": [["Ni", "8l", 0, 0.2141, 0.241], ["Ni", "8m", 0.3034, 0, 0.3224], ["Ni", "8n", 0.2942, 0.1914, 0], ["Zn", "2a", 0, 0, 0], ["Zn", "2c", 0.5, 0.5, 0], ["B", "4g", 0, 0.3501, 0], ["B", "4j", 0.5, 0, 0.1207]], "relaxed_in": "r²SCAN", "starting_structure": "a calculated one from the Alexandria database"}, "values": {"sites": {"Ni1": {"Vzz_1e21_V_per_m2": -2.18, "asymmetry": 0.83, "isotope": "61Ni", "quadrupole_coupling_size_MHz": 8.54, "highest_NQR_line_MHz": 4.73}, "Ni2": {"Vzz_1e21_V_per_m2": -3.56, "asymmetry": 0.78, "isotope": "61Ni", "quadrupole_coupling_size_MHz": 13.9, "highest_NQR_line_MHz": 7.65}, "Ni3": {"Vzz_1e21_V_per_m2": 3.42, "asymmetry": 0.32, "isotope": "61Ni", "quadrupole_coupling_size_MHz": 13.4, "highest_NQR_line_MHz": 6.81}, "Zn1": {"Vzz_1e21_V_per_m2": 0.77, "asymmetry": 0.09, "isotope": "67Zn", "quadrupole_coupling_size_MHz": 2.26, "highest_NQR_line_MHz": 0.677}, "Zn2": {"Vzz_1e21_V_per_m2": -0.98, "asymmetry": 0.34, "isotope": "67Zn", "quadrupole_coupling_size_MHz": 2.89, "highest_NQR_line_MHz": 0.847}, "B1": {"Vzz_1e21_V_per_m2": 0.65, "asymmetry": 0.95, "Vzz_axis": "along b (towards a neighbouring B)", "isotope": "11B", "quadrupole_coupling_size_MHz": 0.634, "highest_NQR_line_MHz": 0.362}, "B2": {"Vzz_1e21_V_per_m2": 0.25, "asymmetry": 0.44, "Vzz_axis": "along b", "isotope": "11B", "quadrupole_coupling_size_MHz": 0.242, "highest_NQR_line_MHz": 0.125}}}, "ground_state": {"method": "r²SCAN", "program": "our DFT code", "energy_above_hull_meV_per_atom": 59, "magnetic_order": "none"}, "notes_on_the_results": {"notes": ["By Löwdin's projections, B1's p orbital along the axis of Vzz holds 0.89 electrons, and the two across it 0.99 each on average; B2's p orbital along the axis of Vzz holds 0.97 electrons, and the two across it 0.95 each on average. These counts move charge from anions to cations, so they compare only between sites with like neighbours, and to about 0.03 electron. In our tests an imbalance of under 0.2 electron followed the gradient poorly.", "The gradient at Ni1, Ni2 and Ni3 is less sure than the known error says. In our repeats of gradients over 0.3 × 10²¹ V/m² that passed our other checks, our DFT code's and VASP's sizes differed by over a quarter at 17 of 48 sites of Ni and 12 of 44 of Ir, against 4% of all others.", "At Ni1, Ni2, Ni3, Zn1 and Zn2, a coarser mesh of k-points may change the gradient by up to a quarter, or by 0.04 × 10²¹ V/m² where it is small.", "Where the asymmetry is near 1, Vzz's sign and axis say little."]}, "run_times": {"this_property": ["Our DFT code, r²SCAN single point with electric field gradients, 2 runs (18 atoms): 22 s (8×8×8 k-mesh) and 67 s (1,215 k-points) on 16 vCPUs (Intel Xeon).", "Our DFT code, r²SCAN single point (18 atoms, 8×8×8 k-mesh): 39 s on 16 vCPUs (Intel Xeon).", "Together these used 34 vCPU-minutes."]}}